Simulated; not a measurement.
{"formula": "InGa2Te3", "space_group": "C2/m", "property": "point defect", "of": {"defect": "Se on Te's site", "site": ["Te", "4i", 0.4665, 0, 0.6842]}, "method": {"name": "HSE06 supercell at one k-point, with the atoms held where r²SCAN+rVV10 left them after a search in PBEsol, and corrected for its size", "program": "VASP 6.6.1, with our DFT code for the band gap and the permittivities, and pydefect 0.10.1 for the correction"}, "notes": ["Charges from +2 to −2 were calculated, in a supercell of 48 atoms whose images lie 10.9 Å apart. There, at one mean-value k-point, away from Γ, VASP relaxed 18 defect structures with PBEsol, and then, with r²SCAN+rVV10, the best at each charge that the defect held. A relaxation stops, often at its first step in the second functional, once it is predicted to gain under 4 meV more in the first or 8 meV in the second, and that gain is counted. One that runs out of steps may have up to 50 meV left. The size correction (after Kumagai and Oba) uses a static permittivity of 8.2 to 12.7 by axis. Of three sites it is on the one that is lowest at a charge of 0, by 0.02 and 0.05 eV in PBEsol. Its other charges were started only there, and on another site its levels may differ.", "An electron that might trap itself beside it wasn't sought. Only the nearest neighbours are listed, so longer bonds may be left out.", "The remaining notes are on the crystal's structure and ground state.", "The gap in r²SCAN+rVV10 is typically 20 to 30% too narrow, by our tests."], "structure": {"cell": {"a": 17.896, "b": 4.152, "c": 10.808, "beta": 105.94}, "sites": [["In", "4i", 0.1398, 0, 0.4216], ["Ga", "4i", 0.243, 0, 0.2928], ["Ga", "4i", 0.4387, 0, 0.9159], ["Te", "4i", 0.1509, 0, 0.0534], ["Te", "4i", 0.1604, 0, 0.6903], ["Te", "4i", 0.4665, 0, 0.6842]], "relaxed_in": "r²SCAN+rVV10", "starting_structure": "a calculated one, made by putting other elements into a structure from the Materials Project or the Crystallography Open Database and relaxing it with the learned potential PET-OMat"}, "values": {"host_band_gap_eV": 1.61, "stable_charges": [0], "transition_levels": []}, "ground_state": {"method": "r²SCAN+rVV10", "program": "our DFT code", "energy_above_hull_meV_per_atom": 18, "magnetic_order": "none"}, "notes_on_the_results": {"notes": ["VASP then ran HSE06 on three of the defect's structures and on the perfect cell, with the atoms held. Those are the states that were stable in r²SCAN or might become so, and the hybrid hasn't tested any other charge. The valence-band top is the perfect cell's highest level, moved by r²SCAN's step from its k-point to the true top, and the gap of 1.6 eV is HSE06's by our DFT code. These values leave out spin–orbit coupling, which narrows the ground state's gap by 0.06 eV.", "The defect is neutral at every Fermi level, with no level found in the gap. No positive state was found to be stable in the gap. No negative state was found to be stable in the gap (though the crossing (0/−1) lies only 0.26 eV inside the conduction band).", "Counting from the valence-band top, the study from r²SCAN+rVV10's energies, in the same gap, has no level in the gap.", "At a charge of 0, it has 1 Ga at 2.49 Å and 2 In at 2.68 Å, where Te had 1 Ga at 2.68 Å and 2 In at 2.84 Å."], "on_the_method": {"known_error": "This sort of defect wasn't checked systematically, but donors' levels deeper than 0.1 eV were 0.3 eV from measured ones on average, and anion vacancies' 0.5 eV."}}, "run_times": {"this_property": ["Our DFT code, r²SCAN single point, 2 runs (12 atoms): 10 s (24 k-points) and 35 s (120 k-points) on 4 vCPUs (Intel Xeon).", "Our DFT code, r²SCAN single point with band energies, 4 runs (12 atoms, 24 k-points): from 15 s (bands at 12 k-points) to 30 s (bands at 41 k-points) on 4 vCPUs (Intel Xeon), summing to 86 s.", "Our DFT code, HSE06 single point with band energies (12 atoms, 60 k-points, bands at 6 k-points): 4.6 min on 32 vCPUs (Intel Xeon).", "Our DFT code, r²SCAN single point with band energies (12 atoms, 60 k-points, bands at 4 k-points): 15 s on 4 vCPUs (Intel Xeon 6975P-C).", "Our DFT code, r²SCAN DFPT Γ-point phonons, permittivity and Born charges with their ground state (12 atoms, 60 k-points, further k-points of its own for the field's response): 2.4 min on 16 vCPUs (AMD EPYC).", "pydefect, finite-size charge corrections, 17 runs: 2 s each on 4 vCPUs, summing to 34 s.", "Its runs, timed or not, include those on the perfect crystal, and the semilocal search for the defect's structures."]}}